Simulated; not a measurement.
{"formula": "MoMn5Co6", "space_group": "Immm", "property": "relaxed structure and formation energy", "method": {"name": "r²SCAN", "program": "dft", "known_error": "On magnetic metals in our tests, it missed measured formation enthalpies by 0.08 eV per atom and volumes by 2% on average. Its competing phases and elements may have used any of our builds. Put on one zero, their energies agreed within 0.13 meV per atom in nine of ten, but about one magnetic run in fifty ended in another state."}, "notes": ["A learned potential took the relaxation's first steps, and DFT finished it. No distortion of lower symmetry was looked for, except any that an order of spins or orbitals brings, so the crystal may be unstable against one.", "The hull is built from a list of measured and predicted phases of these elements, in the same method. Most of those were relaxed by a learned potential and then loosely by DFT, which in a few left the potential's cell as it was.", "In our tests the cohesive energies of 22 transition metals missed by 0.4 eV per atom on average, and a compound carries its elements' errors in proportion.", "The states at the Fermi level are averaged over about 0.1 eV.", "A label such as Mn1 counts that element's sites, in the structure's order.", "The formation energy is relative to bcc Mo, antiferromagnetic δ-Mn (lower in r²SCAN than its usual form) and ferromagnetic fcc Co (lower in r²SCAN than its usual form).", "Our list of phases has no other structure of this formula, so none was compared.", "r²SCAN puts the magnetic metals Cr, Fe and Co too low in energy beside many of their compounds, so one that has been made can seem unstable, most of all where that element is among its competing phases. In our tests, the formation energies of CoSb, Co₂P, Zr₂Co, HfCo₂, FeGe, FeSi and Cr₃Si lay about 0.1 to 0.2 eV per atom above measured ones, but those of Pt's alloys with Cr or Fe (CrPt₃, FePt, FePt₃ and Fe₃Pt) lay about as far below.", "r²SCAN can give a metal moments that are too large, or that the real one lacks, and can choose the wrong order.", "r²SCAN's large moments on Mn made several metals' volumes over 5% too large in our tests."], "values": {"formation_energy_eV_per_atom": -0.129, "energy_above_hull_meV_per_atom": 35, "cohesive_energy_eV_per_atom": 4.31, "band_gap_eV": 0.0, "states_at_fermi_level_per_eV_per_atom": 0.51, "unenhanced_sommerfeld_coefficient_mJ_per_K2_per_mol_of_atoms": 1.19, "density_g_per_cm3": 8.35, "volume_Å3_per_atom": 12.0, "magnetic_order": "ferromagnetic", "kind_of_order_is_decided_in_this_method": true, "net_moment_μB_per_formula_unit": 23.23, "dimensions_of_bonding": 3, "is_polar": false, "nearest_neighbours_Å": {"Mo–Co": 2.48, "Mn–Co": 2.49}, "neighbours": {"Mo": "8 Co (4 at 2.48 and 4 at 2.50 Å) and 6 Mn (2 at 2.89 and 4 at 2.90 Å)", "Mn1": "8 Co (4 at 2.49 and 4 at 2.50 Å), 4 Mn at 2.88 Å and 2 Mo at 2.89 Å", "Mn2": "8 Co at 2.50 Å and 6 Mn (2 at 2.85, 2 at 2.88 and 2 at 2.89 Å)", "Mn3": "8 Co (2 at 2.49, 4 at 2.50 and 2 at 2.52 Å), 4 Mn (2 at 2.85 and 2 at 2.89 Å) and 2 Mo at 2.90 Å", "Co1": "2 Mo at 2.50 Å, 6 Mn (4 at 2.50 and 2 at 2.52 Å) and 6 Co (4 at 2.87, 1 at 2.89 and 1 at 2.90 Å)", "Co2": "1 Mo at 2.48 Å, 7 Mn (2 at 2.49 and 5 at 2.50 Å) and 6 Co (2 at 2.87, 1 at 2.88 and 3 at 2.90 Å)"}, "lowest_mixture_of_other_formulas": [{"formula": "MnCo2", "space_group": "Cmmm", "share_of_atoms": 0.583, "formation_energy_eV_per_atom": -0.151, "structure_is_from": "our own calculations"}, {"formula": "Mn2Co", "space_group": "I4/mmm", "share_of_atoms": 0.333, "formation_energy_eV_per_atom": -0.227, "structure_is_from": "our own calculations"}, {"formula": "Mo", "share_of_atoms": 0.083}], "energy_above_that_mixture_meV_per_atom": 35}, "structure": {"cell": {"a": 4.075, "b": 5.784, "c": 12.215}, "sites": [["Mo", "2a", 0, 0, 0], ["Mn", "2d", 0.5, 0, 0.5], ["Mn", "4i", 0, 0, 0.3328], ["Mn", "4j", 0.5, 0, 0.1692], ["Co", "4h", 0, 0.2506, 0.5], ["Co", "8l", 0, 0.2491, 0.1656]], "relaxed_in": "r²SCAN", "before_relaxation": {"source": "a calculated one from the Alexandria database", "space_group": "Immm", "cell": {"a": 4.083, "b": 5.794, "c": 12.254}, "sites": [["Mo", "2a", 0, 0, 0], ["Mn", "2d", 0.5, 0, 0.5], ["Mn", "4i", 0, 0, 0.3325], ["Mn", "4j", 0.5, 0, 0.1672], ["Co", "4h", 0, 0.2466, 0.5], ["Co", "8l", 0, 0.2513, 0.1669]]}}, "run_times": {"relaxation_and_ground_state": ["The learned potential PET-OMat, first guess at the structure, which DFT may not use (12 atoms): 9 s on 4 vCPUs (Intel Xeon).", "r²SCAN single point (12 atoms, 64 k-points, spin-polarised): 23 s on 4 vCPUs (AMD EPYC).", "r²SCAN single point (12 atoms, 320 k-points, spin-polarised, light settings): 30 s on 16 vCPUs (AMD EPYC).", "r²SCAN relaxation, 4 runs (spin-polarised): from 18 s (12 atoms, 243 k-points, 5 steps) to 86 s (24 atoms, 140 k-points, 11 steps) on 16 vCPUs (AMD EPYC), summing to 3.0 min.", "r²SCAN single point, 37 runs (spin-polarised): from 7 s (12 atoms, 432 k-points, light settings) to 98 s (24 atoms, 160 k-points, light settings) on 16 vCPUs, summing to 12 min.", "r²SCAN single point with band energies (12 atoms, 576 k-points, bands at 249 k-points, spin-polarised): 40 s on 16 vCPUs (AMD EPYC).", "Together these used 4.3 vCPU-hours."]}}